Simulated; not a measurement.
{"formula": "RbK2MgCl5", "space_group": "Immm", "property": "refractive index and optical absorption", "method": {"name": "r²SCAN+rVV10 by independent particles, moved to HSE06's gap, without excitons, local fields, phonons or spin–orbit coupling", "program": "dft", "known_error": "In our tests on 54 crystals with direct gaps over 1.2 eV, it missed the refractive index measured below the gap by 3% on average, while Abbe numbers were about a quarter too high, and absorption near the edge was often only half the measured."}, "notes": ["The onsets rest on HSE06's gap, which is too narrow in such halides, and leave out excitons, which lower a real edge and so take back part of that error. In our tests on five, that gap lay from 1.5 eV under the measured edge of absorption to 0.3 above it.", "The remaining notes are on the crystal's structure and ground state.", "The gap of a halide in r²SCAN+rVV10 is typically 25 to 35% too narrow, by our tests."], "structure": {"cell": {"a": 4.833, "b": 7.239, "c": 14.57}, "sites": [["Rb", "2a", 0, 0, 0], ["K", "4j", 0.5, 0, 0.2913], ["Mg", "2c", 0.5, 0.5, 0], ["Cl", "2d", 0.5, 0, 0.5], ["Cl", "8l", 0, 0.2428, 0.3758]], "relaxed_in": "r²SCAN+rVV10", "starting_structure": "a calculated one from the Alexandria database"}, "values": {"refractive_index_at_long_wavelengths": 1.59, "electronic_permittivity": 2.54, "refractive_index_at_589_nm": 1.61, "refractive_index_at_589_nm_by_polarisation": {"along a": 1.61, "along b": 1.6, "along c": 1.61}, "birefringence_at_long_wavelengths": 0.008, "birefringence_at_589_nm": 0.009, "abbe_number": 52, "onset_of_direct_absorption_at_1_per_μm_eV": 6.34, "onset_above_band_gap_eV": 0.23, "onset_of_direct_absorption_at_10_per_μm_eV": 7.23, "direct_absorption_at_589_nm_per_μm": 0, "efficiency_of_an_ideal_solar_cell_0.5_μm_thick_by_direct_absorption_percent": 0.0}, "ground_state": {"method": "r²SCAN+rVV10", "program": "dft", "energy_above_hull_meV_per_atom": 16, "magnetic_order": "none"}, "notes_on_the_results": {"notes": ["Every transition is moved up by 0.79 eV, which makes the least direct gap 6.14 eV, as in HSE06. The band gap in HSE06 is 6.11 eV, and without phonons nothing is absorbed between the two.", "The transition across r²SCAN+rVV10's least direct gap, at Γ, is forbidden or nearly so: its Kane energy 2|p|²/m is under 0.01 eV. The first transition at that point whose mean Kane energy is 1 eV or more lies 0.09 eV higher.", "Some polarisation reaches 1 per μm at 6.24 eV, and at 6.63 eV all of them do, a spread of 0.38 eV. By axis, it is first reached at 6.63 eV along a, 6.24 eV along b and 6.57 eV along c.", "Up to 13 eV, the mean ε₂, smoothed by 0.1 eV, has a peak of 4.0 at 10.2 eV."]}, "run_times": {"this_property": ["HSE06 single point with band energies (9 atoms, 32 k-points, bands at 3 k-points): 13 s on 16 vCPUs (Intel Xeon).", "r²SCAN+rVV10 single point with independent-particle optics (9 atoms, 64 k-points, 32-point k-mesh for the optics, 82 bands, k·p interpolation between the k-points): 48 s on 4 vCPUs (AMD EPYC).", "r²SCAN+rVV10 single point with independent-particle optics (9 atoms, 64 k-points, 1 k-point for the optics, 26 empty bands): 25 s on 4 vCPUs (AMD EPYC).", "Together these used 8.3 vCPU-minutes."]}}